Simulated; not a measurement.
{"formula": "Zr4FeZn3", "space_group": "P4/mmm", "property": "orbital make-up of the electronic states", "method": {"name": "r²SCAN, with Löwdin's projections of the states", "program": "our DFT code", "known_error": "In our tests on 61 crystals, our DFT code and VASP agreed within 0.05 eV on a centre and 1 point on a share nine times in ten, but another choice of orbitals often changes a share by 10 to 60% of itself, and typically moves a centre by 0.1 eV, or by 0.3 for an early metal's d and 0.7 for a metal's p."}, "notes": ["Our DFT code projects the states on free atoms' orbitals, made orthogonal by Löwdin's method, and our own script averages over energy, so counts and shares are approximate.", "A shell's centre is the mean energy of the middle 80% of its filled states, over all its element's atoms, and its marks are the means around their 10% and 90% points. Its count includes its share of the bonds, so a formally empty shell has one too.", "In our tests against measurement (in arXiv:1505.05245 and arXiv:2007.11150), r²SCAN put the d states of Zn and Cd 1.6 to 3.2 eV too high.", "Energies are from the Fermi level, and states are counted down to −12 eV, or −17 for Zr 4d and Zn 3d. A shell may have gaps between its marks, so its centre is a mean and needn't be a level. Weight in a distant band can pull a mark far out, and the centre too.", "Densities of states are of both spins, and are converged to about 5%, except beside narrow peaks and in dips. Those at the Fermi level are averaged over about 0.1 eV, so beside a steep edge they take in its tail.", "The rest of the states lies in shells that aren't named, such as most elements' outer s, or in no orbital, as between the atoms. Most metals' empty p shells aren't projected on, so their neighbours' counts and shares take in part of that weight.", "The remaining notes are on the crystal's structure and ground state.", "r²SCAN puts the magnetic metals Cr, Fe and Co too low in energy beside many of their compounds, so one that has been made can seem unstable, most of all where that element is among its competing phases.", "r²SCAN can give a metal moments that are too large, or that the real one lacks, and can choose the wrong order."], "caution": "The crystal's structure or ground state is in some doubt; see the notes after the results.", "values": {"filled_shells": {"Zr 4d": {"electrons_per_atom": 3.4, "centre_eV": -1.83, "lower_mark_eV": -4.6, "upper_mark_eV": -0.4}, "Fe 3d": {"electrons_per_atom": 6.9, "centre_eV": -1.8, "lower_mark_eV": -3.0, "upper_mark_eV": -0.6}, "Zn 3d": {"electrons_per_atom": 9.9, "centre_eV": -7.28, "lower_mark_eV": -7.4, "upper_mark_eV": -7.1}}, "states_at_the_fermi_level_per_eV_per_atom": 0.49, "mean_states_per_eV_per_atom_in_ranges_from_the_fermi_level": {"−1.5 to 0 eV": 0.9, "−0.3 to 0 eV": 0.51, "0 to 0.3 eV": 0.42, "0 to 1.5 eV": 0.68}, "shares_at_the_fermi_level_percent": {"Zr 4d": 65, "Fe 3d": 13, "Zn 3d": 1, "the rest": 21}, "states_at_the_fermi_level_per_eV_per_atom_of_its_element": {"Zr 4d": 0.64, "Fe 3d": 0.52, "Zn 3d": 0.009}}, "structure": {"cell": {"a": 3.296, "c": 13.209}, "sites": [["Zr", "2g", 0, 0, 0.1162], ["Zr", "2g", 0, 0, 0.3727], ["Fe", "1c", 0.5, 0.5, 0], ["Zn", "1d", 0.5, 0.5, 0.5], ["Zn", "2h", 0.5, 0.5, 0.2456]], "relaxed_in": "r²SCAN", "starting_structure": "a calculated one from the Alexandria database"}, "ground_state": {"method": "r²SCAN", "program": "our DFT code", "energy_above_hull_meV_per_atom": 25, "magnetic_order": "antiferromagnetic", "kind_of_order_is_decided_in_this_method": false}, "notes_on_the_results": {"notes": ["Within 1.5 eV of the Fermi level the density of states, per eV and atom and averaged over about 0.1 eV, is highest (1.23) at −1.00 eV. It stays above half of that from −2.78 to −0.28 eV, which reaches beyond those 1.5 eV. Within 1.5 eV of the Fermi level it is lowest (0.41) at +0.15 eV.", "The remaining notes are on the crystal's structure and ground state.", "The magnetic order is undecided, since the lowest states are too close to rank with confidence."]}, "run_times": {"this_property": ["Our DFT code, r²SCAN single point with density of states (16 atoms, 363 k-points, 1,200-point k-mesh for the density of states, spin-polarised): 1.7 min on 16 vCPUs (AMD EPYC)."]}}